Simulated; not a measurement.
{"formula": "ZrBi2", "space_group": "I4/mcm", "property": "electric field gradients and quadrupole couplings", "method": {"name": "r²SCAN+rVV10", "program": "dft", "known_error": "In our tests on 74 crystals, 83 quadrupole couplings of various elements lay typically 10% from the measured ones, and within 25% four times in five, though small ones can be far off."}, "notes": ["The gradients are for atoms at rest. Vzz is the tensor's principal value of largest size. A coupling is the size of eQVzz/h, for the isotope's tabulated quadrupole moment Q (Stone, IAEA, INDC(NDS)-0833, 2021, and for Bi arXiv:2503.19488). The gradients are calculated with harder PAW data than usual, which can change the gradients at elements other than Bi by about a tenth.", "Spin–orbit coupling is left out, which can move the gradients at and beside Bi. In our tests it moved some heavy elements' by next to nothing, and Bi's in Bi₂Se₃ by over half."], "caution": "Some of these results are doubtful; see the notes after them.", "structure": {"cell": {"a": 7.096, "c": 6.27}, "sites": [["Zr", "4a", 0, 0, 0.25], ["Bi", "8h", 0.1518, 0.6518, 0]], "relaxed_in": "r²SCAN+rVV10", "starting_structure": "a calculated one from the Alexandria database"}, "values": {"sites": {"Zr": {"Vzz_1e21_V_per_m2": -4.16, "asymmetry": 0.0, "isotope": "91Zr", "quadrupole_coupling_size_MHz": 17.7, "highest_NQR_line_MHz": 5.31}, "Bi": {"Vzz_1e21_V_per_m2": -48.0, "asymmetry": 0.64, "Vzz_axis": "at right angles to c", "isotope": "209Bi", "quadrupole_coupling_size_MHz": 490, "highest_NQR_line_MHz": 78.9}}}, "ground_state": {"method": "r²SCAN+rVV10", "program": "dft", "energy_above_hull_meV_per_atom": 6, "magnetic_order": "none"}, "notes_on_the_results": {"notes": ["By Löwdin's projections, Bi's p orbital along the axis of Vzz holds 1.25 electrons, and the two across it 1.06 each on average. These counts move charge from anions to cations, so they compare only between sites with like neighbours, and to about 0.03 electron. In our tests an imbalance of under 0.2 electron followed the gradient poorly.", "At Zr, a coarser mesh of k-points may change the gradient by up to a quarter, or by 0.04 × 10²¹ V/m² where it is small.", "The remaining notes are on the crystal's structure and ground state.", "The crystal lies 6 meV per atom above another structure of this formula, one from the Materials Project in space group Pnnm.", "Spin–orbit coupling takes the ground state's density of states at the Fermi level from 0.21 to 0.34 per eV per atom."]}, "run_times": {"this_property": ["r²SCAN+rVV10 single point with electric field gradients (6 atoms, 14×14×14 k-mesh, 800 eV cutoff): 23 s on 16 vCPUs (AMD EPYC).", "r²SCAN+rVV10 single point with electric field gradients (6 atoms, 11×11×11 k-mesh, 800 eV cutoff): 54 s on 4 vCPUs (AMD EPYC).", "r²SCAN+rVV10 single point (6 atoms, 576 k-points): 18 s on 4 vCPUs (AMD EPYC).", "Together these used 11 vCPU-minutes."]}}